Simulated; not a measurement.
{"formula": "KP2TeO8", "space_group": "P-3", "property": "refractive index and optical absorption", "method": {"name": "r²SCAN by independent particles, moved to HSE06's gap, without excitons, local fields, phonons or spin–orbit coupling", "program": "our DFT code", "known_error": "We have no test on magnets, and in our tests on 54 other crystals with direct gaps over 1.2 eV, it missed the refractive index measured below the gap by 3% on average."}, "notes": ["In a magnet one shift for all transitions is crude, and those within an ion's own shell, which colour many such crystals, are missing. If p, d or f levels of Te form a band edge, spin–orbit coupling mixes them, which can brighten a weak or forbidden transition, though not one that parity forbids, and can shrink the spread between polarisations.", "The onsets share the error of HSE06's gap. We have no test on such magnets, and in our tests on 44 magnetic insulators of 3d metals HSE06 missed the measured gap by 0.7 eV on average.", "The remaining notes are on the crystal's structure and ground state.", "r²SCAN can choose the wrong magnetic order, or give one to a crystal that really has none."], "caution": "The crystal's structure or ground state is in some doubt; see the notes after the results.", "structure": {"cell": {"a": 4.841, "c": 8.593}, "sites": [["K", "1a", 0, 0, 0], ["P", "2d", "1/3", "2/3", 0.2871], ["Te", "1b", 0, 0, 0.5], ["O", "2d", "1/3", "2/3", 0.1148], ["O", "6g", 0.0442, 0.3552, 0.3545]], "relaxed_in": "r²SCAN", "starting_structure": "a calculated one from the Alexandria database"}, "values": {"refractive_index_at_long_wavelengths": 1.82, "electronic_permittivity": 3.3, "refractive_index_at_589_nm": 1.91, "refractive_index_at_589_nm_by_polarisation": {"across c": 1.84, "along c": 2.04}, "birefringence_at_long_wavelengths": 0.127, "birefringence_at_589_nm": 0.203, "abbe_number": null, "onset_of_direct_absorption_at_1_per_μm_eV": 2.96, "onset_above_band_gap_eV": 1.82, "onset_of_direct_absorption_at_10_per_μm_eV": 3.04, "direct_absorption_at_589_nm_per_μm": 0, "efficiency_of_an_ideal_solar_cell_0.5_μm_thick_by_direct_absorption_percent": 1.5}, "ground_state": {"method": "r²SCAN", "program": "our DFT code", "energy_above_hull_meV_per_atom": 59, "magnetic_order": "ferromagnetic", "kind_of_order_is_decided_in_this_method": false}, "repeats": [{"of": "an absorption spectrum", "report": ["Where the record gives no value, any figure that this repeat has for it isn't a value either.", "Optical spectrum by independent particles, in VASP with r²SCAN, on the structure that r²SCAN relaxed in our DFT code, without excitons, local fields, phonons or spin–orbit coupling. It takes from our DFT code what the highest bands add to ε₁. VASP's own direct gap at our DFT code's k-point is 1.89 eV, against 1.92 in our DFT code. VASP's spectrum is moved to the first run's gaps in HSE06, which weren't repeated here.", "It gives: Kane energy of the transition across the least direct gap, 0.00 eV; photon energy at which absorption reaches 1 per μm, 2.96 eV; height of the onset of absorption above the band gap, 1.82 eV; absorption coefficient at 589 nm, 0.00 per μm; spread of the onset of absorption between polarisations, 0.09 eV; refractive index at 589 nm, 1.92; birefringence at 589 nm, 0.207; electronic permittivity by independent particles, 3.33; long-wave birefringence by independent particles, 0.129; limiting solar efficiency of a film 500 nm thick, 1.5%."]}], "notes_on_the_results": {"notes": ["Every transition is moved up by 0.95 eV, which makes the least direct gap 2.88 eV, as in HSE06. The band gap in HSE06 is 1.14 eV, and without a phonon or the flip of a spin nothing is absorbed between the two.", "The transition across r²SCAN's least direct gap, at A, is forbidden or nearly so: its Kane energy 2|p|²/m is under 0.01 eV. The first transition at that point whose mean Kane energy is 1 eV or more lies 1.57 eV higher.", "Some polarisation reaches 1 per μm at 2.94 eV, and at 3.03 eV all of them do, a spread of 0.10 eV. By axis, it is first reached at 3.03 eV across c and 2.94 eV along c.", "Up to 10 eV, the mean ε₂, smoothed by 0.1 eV, has 6 peaks, of which the lowest in energy and the most prominent are 3.5 at 3.2 eV, 4.9 at 5.6 eV, 2.5 at 7.5 eV and 4.2 at 9.3 eV.", "The mean index rises by 0.1157 from 656 to 486 nm, for an Abbe number of 7.9, which doesn't count, since with the flip of a spin the crystal could absorb some of that light across its band gap.", "Sunlight (AM1.5G) offers 43.0 mA/cm² above the band gap of 1.14 eV, of which a film 500 nm thick on a mirror, with no reflection at its front, absorbs 2.2 by direct transitions. With only the radiative loss of a perfect absorber with that gap, a film's efficiency would be 1.5%.", "The remaining notes are on the crystal's structure and ground state.", "The magnetic order is undecided, since a rougher run with opposed spins, which are slight within the atomic spheres, ended near or below parallel spins and wasn't followed up.", "In r²SCAN, a gap as narrow as this crystal's is often half the real one, or less.", "By the formula's charges, its Te has a partly filled s shell, so in the real crystal those ions may split into two valences, and have no moments. In our tests the lowest forms of BaBiO₃, SrBiO₃ and BiO₂ had two Bi sites and no moments."]}, "run_times": {"this_property": ["Our DFT code, HSE06 single point with band energies (12 atoms, 48 k-points, bands at 5 k-points, spin-polarised): 44 s on 16 vCPUs (Intel Xeon).", "Our DFT code, r²SCAN single point with independent-particle optics (12 atoms, 243 k-points, 80 bands, k·p interpolation between the k-points, spin-polarised): 30 s on 16 vCPUs (Intel Xeon).", "Our DFT code, r²SCAN single point with independent-particle optics (12 atoms, 243 k-points, 1 k-point for the optics, 18 empty bands, spin-polarised): 32 s on 16 vCPUs (Intel Xeon).", "Together these used 28 vCPU-minutes."]}}